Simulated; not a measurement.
{"formula": "HfZrFeIr", "space_group": "F-43m", "property": "magnetocrystalline anisotropy and orbital moments", "method": {"name": "r²SCAN with spin–orbit coupling, by second variation with a local stand-in for r²SCAN's exchange–correlation kernel in the spins' response", "program": "dft", "known_error": "We haven't tested its orbital moments against measurements."}, "notes": ["Orbital moments are means over a site's atoms, within atomic spheres, in second variation, and positive where parallel to the atom's spin.", "The finest k-mesh has 512 points, with 50 empty bands and a smearing of 0.1 eV.", "The remaining notes are on the crystal's structure and ground state.", "r²SCAN puts the magnetic metals Cr, Fe and Co too low in energy beside many of their compounds, so one that has been made can seem unstable, most of all where that element is among its competing phases.", "r²SCAN can give a metal moments that are too large, or that the real one lacks, and can choose the wrong order."], "structure": {"cell": {"a": 6.476}, "sites": [["Hf", "4a", 0, 0, 0], ["Zr", "4b", 0.5, 0.5, 0.5], ["Fe", "4c", 0.25, 0.25, 0.25], ["Ir", "4d", 0.75, 0.75, 0.75]], "relaxed_in": "r²SCAN", "starting_structure": "a calculated one from the Alexandria database"}, "values": {"anisotropy_constant_MJ_per_m3": null, "spin_magnetisation_T": 0.17, "orbital_moments_μB": {"spins along a": {"Hf": -0.024, "Zr": -0.024, "Fe": 0.015, "Ir": 0.031}}}, "ground_state": {"method": "r²SCAN", "program": "dft", "energy_above_hull_meV_per_atom": 55, "magnetic_order": "ferromagnetic"}, "notes_on_the_results": {"notes": ["Spin–orbit coupling is added to the collinear state by second variation. In r²SCAN the spin moments within atomic spheres are Hf −0.23, Zr −0.25, Fe 1.85, Ir 0.17 μB.", "The crystal and its order are cubic, so to second order in the coupling no direction is favoured. The fourth-order constant that is left isn't calculated. In a metal it is usually some hundredths of a MJ/m³, but can be much more where an atom has a large orbital moment."]}, "run_times": {"this_property": ["r²SCAN single point with force-theorem magnetic anisotropy (4 atoms, 8×8×8 k-mesh, spin-polarised): 33 s on 4 vCPUs (AMD EPYC)."]}}